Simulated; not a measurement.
{"formula": "RbNa2BiI6", "space_group": "R3", "property": "Bader charges", "method": {"name": "r²SCAN+rVV10, with Bader's analysis of the density", "program": "our DFT code", "known_error": "In our tests on over 100 crystals, our DFT code's and VASP's mean charges of an element differed by 0.01 e in the median, and by about 0.3 e at most, in perchlorates, where our DFT code's match a calculation with all the electrons."}, "notes": ["A Bader charge is not an oxidation state: in a salt it's usually smaller, and in an alloy it also counts how the atoms share the space.", "Our own script averages the atoms' charges, and gives any maximum of the density on a bond between two like atoms of a non-metal or metalloid to those atoms.", "The values leave out spin–orbit coupling.", "The remaining notes are on the crystal's structure and ground state.", "Without spin–orbit coupling, the gap in r²SCAN+rVV10 of a compound of Pb, Bi or Po can be far wider than the real one, as it is in PbTe and Bi₂Te₃.", "With spin–orbit coupling a gap in r²SCAN+rVV10 is usually too narrow, so it needn't be nearer the real one than the gap without."], "structure": {"cell": {"a": 8.099, "c": 22.166}, "sites": [["Rb", "3a", 0, 0, 0], ["Na", "3a", 0, 0, 0.1914], ["Na", "3a", 0, 0, 0.7105], ["Bi", "3a", 0, 0, 0.5231], ["I", "9b", 0.007, 0.3377, 0.1147], ["I", "9b", 0.0777, 0.7344, 0.2765]], "relaxed_in": "r²SCAN+rVV10", "starting_structure": "a calculated one from the Alexandria database"}, "values": {"mean_charges_e": {"Rb": 0.83, "Na": 0.87, "Bi": 1.23, "I": -0.63}, "mean_basin_volumes_Å3": {"Rb": 30.0, "Na": 10.3, "Bi": 25.0, "I": 55.7}}, "ground_state": {"method": "r²SCAN+rVV10", "program": "our DFT code", "energy_above_hull_meV_per_atom": 42, "magnetic_order": "none"}, "notes_on_the_results": {"notes": ["The basins leave out 2% of the cell, where the density is under 0.001 electrons per bohr³."]}, "run_times": {"this_property": ["Our DFT code, r²SCAN+rVV10 single point with Bader charges (10 atoms, 100 k-points): 50 s on 4 vCPUs (Intel Xeon)."]}}